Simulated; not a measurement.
{"formula": "CsLiNpCl6", "space_group": "P-31c", "property": "magnetic ground state among collinear orders", "method": {"name": "r²SCAN+U (U = 1 eV on Np)", "program": "dft", "known_error": "Our tests don't give its error for the magnetic order of a compound of Np or Pu, and it can choose the wrong order, or give one to a crystal that really has none."}, "notes": ["The moments are spins alone, and a site's is that within a sphere whose radius is about 0.4 of its atom's shortest bond.", "The values with spin–orbit coupling rest on a further run, with no atom moved and the spins started along c. All the others leave it out. A small change in an actinide's spin doesn't show that the coupling matters little.", "The moments on neptunium are the spins alone, without the orbital moment, which opposes the spin and is usually as large or larger. The real moments on neptunium, and their order, may be quite different, or they may vanish.", "With spin–orbit coupling a gap in r²SCAN+U is usually too narrow, so it needn't be nearer the real one than the gap without."], "caution": "Some of these results are doubtful; see the notes after them.", "structure": {"cell": {"a": 6.747, "c": 15.76}, "sites": [["Cs", "2b", 0, 0, 0], ["Li", "2c", "1/3", "2/3", 0.25], ["Np", "2d", "2/3", "1/3", 0.25], ["Cl", "12i", -0.0021, 0.3665, 0.6554]], "relaxed_in": "r²SCAN+U (U = 1 eV on Np)", "starting_structure": "a calculated one from the Alexandria database"}, "values": {"magnetic_order": "ferromagnetic", "kind_of_order_is_decided_in_this_method": false, "net_moment_μB_per_formula_unit": 3.0, "magnetisation_T": 0.11, "site_moments_μB": {"Np": 2.88}, "with_spin_orbit": {"sizes_of_spin_moments_μB": {"Np": 2.73}, "net_spin_moment_μB_per_formula_unit": 2.87}, "without_it_on_the_same_k_points": {"sizes_of_spin_moments_μB": {"Np": 2.88}, "net_spin_moment_μB_per_formula_unit": 3.0}, "list_of_orders": [{"order": "spins opposed in none of the Np–Np pairs at 6.75 Å and all at 8.79 Å", "energy_meV_per_magnetic_atom": 0.0}, {"order": "parallel spins", "energy_meV_per_magnetic_atom": 0}, {"order": "spins opposed in none of the Np–Np pairs at 6.75 Å and half at 8.79 Å", "energy_meV_per_magnetic_atom": 0.0}, {"order": "spins opposed in 2/3 of the Np–Np pairs at 6.75 Å and half at 8.79 Å", "energy_meV_per_magnetic_atom": 0.1}]}, "ground_state": {"method": "r²SCAN+U", "program": "dft", "energy_above_hull_meV_per_atom": 11}, "notes_on_the_results": {"notes": ["By their coarse meshes of k-points, the list's energies can be several meV off.", "The lowest orders that were compared lie within 1 meV per magnetic atom of each other, so in this method the crystal would order only below about 10 K, if at all, unless other pairs of spins couple more strongly.", "The magnetic order is undecided, since the lowest states are too close to rank with confidence. One of them has opposed spins and no net moment, and the values are for another.", "This is the lowest state found from seven collinear starts. The list's distances and energies, per Np, are from rougher runs with fewer k-points, on the structure relaxed from parallel spins. With the full k-points, and relaxed only where that promised a gain, the best other state lies within 0.1 meV per Np of it. The list leaves out further states, from +0.1 up.", "The electrons with a U may settle in several states, and this is the lowest that a search found in this cell."]}}